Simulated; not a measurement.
{"property": "binding energies and charge levels of a defect pair", "host": "In₀.₅Ga₀.₅As, with In and Ga in alternate (001) planes (the real alloy is mostly random)", "formula": "InGaAs2", "space_group": "P-4m2", "defect": "Be on a site of Ga next to C on a site of As", "symbol": "Be_Ga–C_As", "method": "The defects' values and the gaps are calculated by DFT, and not measured. The main ones are the hybrid HSE06's, with r²SCAN's beside them where those were obtained. The program is the DFT code, a plane-wave PAW code, at 420 eV, with one mean-value k-point in each supercell. In every functional the cell is held at r²SCAN's lattice, and the host's sites and the distances between them are r²SCAN's. At each charge r²SCAN relaxed many starts in the small cell (sites, bonds made or broken, spins and random moves), and the best of those in the main cell. HSE06 then relaxed the best few at the charges that might be stable, with further starts where a carrier might settle on one atom. In the main cell the lowest states' energies add r²SCAN's change from that k-point to a 2×2×2 mesh. Charged cells have Kumagai and Oba's correction (Phys. Rev. B 89, 195205), by our own code, with the static permittivity. Band edges are the perfect crystal's in the same functional, a hybrid's from a coarse mesh plus r²SCAN's change to a fine one, and they aren't shifted to the measured gap. As a check of the size, r²SCAN's lowest structures were relaxed again in the large cell. There is no spin–orbit coupling, dispersion term or vibrational energy. Each run's spin is collinear and fixed. Open shells with no net spin were tried only on dangling bonds in a covalent crystal, or where some moments had turned over by themselves. Holes on separate anions were mostly tried only with parallel spins, so their net spin is undecided.", "known_error": "Against 60 measured levels of pairs, most of them in Si and none a deep one in an oxide, this method's HSE06 missed by 0.09 eV on average and by at most 0.42, so close levels or spins may be in the wrong order, and 14 of the 60 came out metastable or at or beyond a band's edge. Against 18 measured binding energies HSE06 missed by 0.21 eV on average and by at most 0.74, nearly always binding too strongly. Other functionals' values weren't checked against measurements. Levels in wide-gap oxides and nitrides are probably less sure, since they move with the share of exact exchange. The large cell moved about 95% of r²SCAN's levels and bindings by 0.09 eV or less, though it tends to move a layered host's further. Searching 61 defects again, with three times the random moves, found a lower state in HSE06 for 5 of them, by 0.2 to 0.5 eV, and at 7 of 183 stable charges.", "definitions": "The two parts are nearest neighbours of their kinds of site, and an interstitial lies beside its partner or on an atom beside it. A binding energy is the separate parts' energy less the pair's, so it's positive where they attract. At a fixed charge the parts share it in the cheapest way that their counted states allow, which may leave a hole (h⁺) or an electron (e⁻) to the crystal. At a given Fermi level each has its own stable charge, and electrons come and go at that level. A neutral defect is the lowest of its neutral state and its charged ones with their carriers given to the crystal, at the band's edge or self-trapped. Each charge has the lowest sites, shape and spin that were found for it, so a level may join states on unlike sites. Levels are thermodynamic. Stable charges, structures and unlabelled values are HSE06's. A level at or just beyond an edge is of a localised state, and may lie inside the real gap, above all where HSE06's is too narrow. Another functional's values are for the same charges, from its own valence band, and may lie outside its own gap. They're left out where no such state was obtained in it, or its lowest isn't counted. A state isn't counted if a carrier has over 30% of its weight spread on the far half of the atoms, so shallow, hydrogen-like levels are missing, and such a donor or acceptor shows as charged across the gap. Nor is one in which the host breaks down at an extreme charge, by joining its anions with more holes than the parts bring or by further atoms leaving their sites, though most that have a milder charge's shape do count, as do most pairs with v_O at +2. Such states weren't searched in full. A state's energy is its cell's less the perfect cell's, with its electrons exchanged at the valence band's top and no reservoir for its atoms. Its nearest atoms are in Å from its middle. An atom's moment is the spin in its share of the cell, which can be a neighbour's dangling bond's. A small v is a vacancy.", "notes_with_values_in_HSE06_unless_they_name_another_method": [], "band_gap_eV": {"HSE06": 0.63, "r2SCAN": 0.29}, "binding_energies": {"at_fixed_charge": [{"reaction": "Be_Ga(-1) + C_As(-1) → Be_Ga–C_As(-2)", "binding_eV": {"HSE06": -0.49, "r2SCAN": -0.44, "r2SCAN_in_the_large_cell": -0.43}}], "by_fermi_level_in_HSE06": [{"fermi_level": "the valence band's top", "reaction": "Be_Ga(-1) + C_As(-1) → Be_Ga–C_As(-2)", "binding_eV": {"HSE06": -0.49}}, {"fermi_level": "mid-gap", "reaction": "Be_Ga(-1) + C_As(-1) → Be_Ga–C_As(-2)", "binding_eV": {"HSE06": -0.49}}, {"fermi_level": "the conduction band's bottom", "reaction": "Be_Ga(-1) + C_As(-1) → Be_Ga–C_As(-2)", "binding_eV": {"HSE06": -0.49}}], "between_neutral_defects_in_HSE06": {"binding_eV": {"HSE06": -0.49}, "with_their_carriers_in_the_crystal": ["Be_Ga–C_As(-2)", "Be_Ga(-1)", "C_As(-1)"]}, "further_apart_in_r2SCAN": {"charge": -2, "about": "Some pairings beyond nearest neighbours, on the nearest pair's kinds of site, each relaxed once at its spin, with no search. A negative energy means that it's bound more strongly.", "pairings": [{"sites_apart_Å": 4.84, "energy_above_the_nearest_pair_eV": {"r2SCAN": -0.21}}, {"sites_apart_Å": 5.01, "energy_above_the_nearest_pair_eV": {"r2SCAN": -0.2}}]}}, "stable_charges_in_HSE06": [-2], "charge_transition_levels": [], "parts_alone": {"Be_Ga": {"stable_charges_in_HSE06": [-1], "charge_transition_levels": []}, "C_As": {"stable_charges_in_HSE06": [-1], "charge_transition_levels": []}}, "states": [{"method": "HSE06, with r²SCAN's change to the finer mesh in its energy", "charge": 2, "stable_for_fermi_levels_eV": null, "net_spin_μB": 0, "structure": "One Be lies 0.93 Å from a 4-fold site of Ga, with 1 C at 1.62 Å and 1 As at 2.05 Å. One C lies 0.92 Å from a 4-fold site of Ga, with 1 Be at 1.62 Å and 2 As at 1.88 to 1.91 Å. A 4-fold site of As is empty, 2.93 Å from the Be and 3.13 Å from the C. Those two atoms are 1.62 Å apart. Of the host's other atoms, these have drawn together: In–In from 4.15 to 3.09 Å.", "energy_eV": {"HSE06": 8303.057}, "of_which_Kumagai_Oba_correction_eV": 0.161}, {"method": "HSE06, with r²SCAN's change to the finer mesh in its energy", "charge": 1, "stable_for_fermi_levels_eV": null, "net_spin_μB": 1, "structure": "One As lies between the sites, with 1 C at 1.96 Å, 1 Be at 2.41 Å and 2 In at 2.66 Å. One Be lies 0.50 Å from a 4-fold site of Ga, with 1 C at 1.77 Å and 3 As at 2.32 to 2.41 Å. One C lies between the sites, with 1 Be at 1.77 Å, 1 As at 1.96 Å and 2 In at 2.25 Å. A 4-fold site of As is empty, 3.11 Å from the As, 2.08 Å from the Be and 1.17 Å from the C. A 4-fold site of As is empty, 1.22 Å from the As, 2.91 Å from the Be and 3.06 Å from the C. The two empty sites are 4.15 Å apart. Its largest moments, in μB, are 0.47 on As.", "energy_eV": {"HSE06": 8302.718}, "of_which_Kumagai_Oba_correction_eV": 0.001}, {"method": "HSE06, with r²SCAN's change to the finer mesh in its energy", "charge": 0, "stable_for_fermi_levels_eV": null, "net_spin_μB": 0, "structure": "One Be lies 0.90 Å from a 4-fold site of Ga, with 1 C at 1.73 Å, 2 As at 2.37 Å and 1 Ga at 2.98 Å. One As lies between the sites, with 1 Ga at 2.49 Å, 1 As at 2.54 Å and 2 In at 2.61 to 2.64 Å. One C lies on a 4-fold site of As, with 1 Be at 1.73 Å, 1 Ga at 2.02 Å and 2 In at 2.21 to 2.22 Å. A 4-fold site of As is empty, 3.25 Å from the Be, 1.04 Å from the As and 4.22 Å from the C. Of the host's other atoms, these have drawn apart: Ga–As from 2.48 to 3.88 Å.", "energy_eV": {"HSE06": 8302.349}, "of_which_Kumagai_Oba_correction_eV": 0}, {"method": "HSE06, with r²SCAN's change to the finer mesh in its energy", "charge": -1, "stable_for_fermi_levels_eV": null, "net_spin_μB": 1, "structure": "One Be lies 0.55 Å from a 4-fold site of Ga, with 3 As at 2.22 to 2.24 Å. One C lies 0.60 Å from a 4-fold site of As, with 1 Ga at 1.98 Å and 2 In at 2.17 Å. Those two atoms are 3.63 Å apart. Its largest moments, in μB, are 0.81 on C.", "energy_eV": {"HSE06": 8302.154}, "of_which_Kumagai_Oba_correction_eV": 0.149}, {"method": "HSE06, with r²SCAN's change to the finer mesh in its energy", "charge": -2, "stable_for_fermi_levels_eV": [0.0, 0.63], "net_spin_μB": 0, "structure": "One Be lies 0.55 Å from a 4-fold site of Ga, with 1 C at 1.81 Å and 3 As at 2.44 to 2.51 Å. One C lies on a 4-fold site of As, with 1 Be at 1.81 Å, 1 Ga at 2.02 Å and 2 In at 2.22 Å. Those two atoms are 1.81 Å apart.", "energy_eV": {"HSE06": 8302.022}, "of_which_Kumagai_Oba_correction_eV": 0.456, "nearest_atoms": ["Be 0.75 -0.01 0.50", "C -0.75 0.01 -0.50", "Ga -2.47 0.00 0.56", "In -0.80 1.74 -1.87", "In -0.80 -1.74 -1.88", "As 1.17 -1.90 1.97", "As 1.18 1.90 1.97", "As 3.06 0.01 -0.49"]}], "search": {"charges_tried": [-4, -3, -2, -1, 0, 1, 2], "r2SCAN_relaxations_in_the_small_cell": 379, "r2SCAN_relaxations_in_the_main_cell": 35, "HSE06_relaxations": 11}, "host_crystal": {"lattice": "relaxed in r²SCAN", "primitive_cell_Å": ["4.1527 0.0000 0.0000", "0.0000 4.1527 0.0000", "0.0000 0.0000 5.9236"], "atoms_Å": ["In 0.0000 0.0000 0.0000", "Ga 2.0764 2.0764 2.9618", "As 0.0000 2.0764 1.5987", "As 2.0764 0.0000 4.3249"], "static_permittivity_in_r2SCAN_xx_yy_zz": [13.7, 13.7, 13.3], "supercells": {"small": {"atoms": 64, "nearest_image_Å": 11.7}, "main": {"atoms": 216, "nearest_image_Å": 17.6, "matrix": [[3, -3, 0], [3, 3, 0], [0, 0, 3]], "k_point": [0.23, -0.23, -0.25]}, "large": {"atoms": 408, "nearest_image_Å": 24.2}}}, "run_times": ["search of many r²SCAN relaxations, four at a time, in the small cell, 11 runs (64 atoms): 680 to 3,428 s each on 16 vCPUs (AMD EPYC).", "r²SCAN relaxation, in the main cell, 38 runs: 7 to 21 s each on one H100.", "HSE06 band edges, in the primitive cell (4 atoms): 13 s on 32 vCPUs (AMD EPYC).", "r²SCAN band edges, in the primitive cell, 2 runs (4 atoms): 5 to 14 s each on 32 vCPUs (AMD EPYC).", "HSE06 relaxation, in the main cell, 12 runs: 20 to 58 s each on one H100.", "r²SCAN single point, in the main cell on 2×2×2 k-points, 22 runs: 12 to 23 s each on one H100.", "r²SCAN single point, in the main cell, 10 runs: 5 to 9 s each on one H100.", "r²SCAN relaxation, in the large cell, 4 runs: 15 to 32 s each on one H100."]}